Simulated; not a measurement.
{"formula": "SrCaMo2O8", "space_group": "I-4m2", "property": "surface energy and band edges", "of": {"face": "(1 0 1)", "terminations": ["Ca, with 2 O at 0.45 Å beneath it as cut", "Sr, with 2 O at 0.42 Å beneath it as cut"]}, "method": {"name": "r²SCAN on a slab, with HSE06 for the band edges that are marked so", "program": "dft", "known_error": "In our tests on ten faces, ionisation energies were on average 0.4 eV off in HSE06 and 0.8 in r²SCAN, and up to 1.1 and 1.7 too low (MgO), and seven faces' affinities 0.3 and 0.4 eV off on average, and up to 0.9 and 1.2; the surface energy is untested."}, "notes": ["The band edges are the crystal's own, and leave out the face's states in the gap, which either side may hold.", "The cut breaks 7.9 Ca–O (2.43 to 2.62 Å) and 7.9 Sr–O (2.46 to 2.68 Å) bonds per nm², for the two new faces together.", "The slab's two sides differ, so its energy and stress are their means, and any pair of numbers is in the order of the terminations.", "The slab is bare and stoichiometric. A learned potential (PET-OMat) chose its cut and starting positions, from which r²SCAN relaxed it, with its middle held. A reconstruction may have been missed.", "The remaining notes are on the crystal's structure and ground state.", "In a wide-gap oxide of Ti, V, Nb, Ta, Mo or W, the gap in r²SCAN is typically 0 to 15% below the measured edge of absorption, by our tests."], "values": {"mean_surface_energy_J_per_m2": 0.53, "ionisation_energy_eV": [6.75, 6.12], "electron_affinity_eV": [2.46, 1.84], "ionisation_energy_hse06_eV": [7.49, 6.88], "electron_affinity_hse06_eV": [2.13, 1.52], "filled_surface_states_above_valence_top_eV": 0.19, "mean_tensile_surface_stress_averaged_over_directions_N_per_m": 0.1, "outer_atoms_move_out_from_slab_middle_A": [{"Ca": -0.45}, {"Sr": -0.23}]}, "structure": {"cell": {"a": 7.53, "c": 6.707}, "sites": [["Sr", "2a", 0, 0, 0], ["Ca", "2c", 0, 0.5, 0.25], ["Mo", "2b", 0, 0, 0.5], ["Mo", "2d", 0, 0.5, 0.75], ["O", "8i", 0.187, 0, 0.6598], ["O", "8i", 0.3184, 0, 0.084]], "relaxed_in": "r²SCAN", "starting_structure": "a calculated one from the Alexandria database", "slab": {"atoms": 48, "thickness_A": 20.0, "surface_cell": {"a": 6.29, "b": 6.29, "gamma": 106.5}}}, "ground_state": {"method": "r²SCAN", "program": "dft", "energy_above_hull_meV_per_atom": 51, "magnetic_order": "none"}, "notes_on_the_results": {"notes": ["Another cut of this face gives 0.63 J/m², as the mean of its two sides."]}, "run_times": {"this_property": ["The learned potential PET-OMat, first guess at the structure, which DFT may not use (12 atoms): 9 s on 4 vCPUs (Intel Xeon).", "The learned potential PET-OMat, screening and relaxations of candidate slabs, 3 runs (at most 128 atoms): from 2.6 min (1 face) to 13 min (13 faces) on 16 vCPUs (AMD EPYC), summing to 19 min.", "r²SCAN relaxation in a fixed cell, 8 runs (9 k-points, cell with vacuum): from 12 s (24 atoms, 5 steps) to 41 s (48 atoms, 8 steps) on 16 vCPUs (AMD EPYC), summing to 3.2 min.", "r²SCAN single point, 9 runs: from 13 s (12 atoms, 80 k-points) to 40 s (36 atoms, 9 k-points, cell with vacuum) on 4 vCPUs (AMD EPYC), summing to 3.6 min.", "r²SCAN single point, 9 runs (cell with vacuum): from 15 s (36 atoms, 16 k-points) to 29 s (48 atoms, 16 k-points) on 16 vCPUs (AMD EPYC), summing to 3.3 min.", "r²SCAN single point with band energies, 4 runs (cell with vacuum): from 27 s (36 atoms, 16 k-points, bands at 20 k-points) to 43 s (48 atoms, 16 k-points, bands at 13 k-points) on 16 vCPUs (AMD EPYC), summing to 2.4 min.", "r²SCAN single point with band energies, 2 runs (12 atoms, bands at 1 k-point): 6 s (3×3×3 k-mesh) and 8 s (32 k-points) on 4 vCPUs (AMD EPYC).", "HSE06 single point with band energies (12 atoms, 3×3×3 k-mesh, bands at 1 k-point): 8 s on 16 vCPUs (AMD EPYC).", "HSE06 single point, 4 runs (4 k-points, cell with vacuum): from 11 s (24 atoms) to 31 s (36 atoms) on 16 vCPUs (AMD EPYC), summing to 92 s.", "Together these used 8.1 vCPU-hours.", "These runs were for 4 cuts of its faces together."]}}